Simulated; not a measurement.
{"formula": "Nd2(SO4)3", "space_group": "C2/c", "property": "refractive index and optical absorption", "method": {"name": "r²SCAN by independent particles, moved to HSE06's gap, without excitons, local fields, phonons or spin–orbit coupling", "program": "our DFT code"}, "notes": ["The 4f electrons of Nd are held in the core, so every transition from or to them is missing, and the real crystal can absorb light below these onsets.", "The onsets share the error of HSE06's gap. In our tests on 19 crystals other than halides to which it gave over 6 eV, HSE06 missed the measured gap, mostly an edge of absorption, by 0.65 eV on average, and was usually too narrow.", "The remaining notes are on the crystal's structure and ground state.", "Nd is calculated as trivalent, with its 4f electrons held in the core, so their moment and levels are left out. Its PAW file is pslibrary's, regenerated with an added f projector that was set by agreement with VASP.", "The gap in r²SCAN is usually too narrow, but the 4f levels that are left out, above all Pr's and Tb's, can really lie inside a wide gap, and make the real one narrower still."], "caution": "The crystal's structure or ground state is in some doubt; see the notes after the results.", "values": {"refractive_index_at_long_wavelengths": 1.65, "electronic_permittivity": 2.73, "refractive_index_at_589_nm": 1.67, "refractive_index_at_589_nm_by_polarisation": {"perpendicular to the ab plane": 1.65, "along b": 1.67, "along a": 1.68}, "birefringence_at_long_wavelengths": 0.026, "birefringence_at_589_nm": 0.027, "abbe_number": 67, "onset_of_direct_absorption_at_1_per_μm_eV": 7.39, "onset_above_band_gap_eV": 0.08, "onset_of_direct_absorption_at_10_per_μm_eV": 7.73, "direct_absorption_at_589_nm_per_μm": 0, "efficiency_of_an_ideal_solar_cell_0.5_μm_thick_by_direct_absorption_percent": 0.0}, "structure": {"cell": {"a": 21.549, "b": 6.698, "c": 6.941, "beta": 106.97}, "sites": [["Nd", "8f", 0.1318, 0.1452, 0.1323], ["S", "4e", 0, 0.1668, 0.25], ["S", "8f", 0.1836, 0.3164, 0.6801], ["O", "8f", 0.0235, 0.2861, 0.1088], ["O", "8f", 0.0558, 0.036, 0.3561], ["O", "8f", 0.1476, 0.4968, 0.1272], ["O", "8f", 0.1525, 0.1893, 0.8047], ["O", "8f", 0.1775, 0.1939, 0.4974], ["O", "8f", 0.2489, 0.1471, 0.2091]], "relaxed_in": "r²SCAN", "starting_structure": "a measured one from the Crystallography Open Database"}, "ground_state": {"method": "r²SCAN", "program": "our DFT code", "energy_above_hull_meV_per_atom": 0, "magnetic_order_without_4f_moments": "none"}, "notes_on_the_results": {"notes": ["Every transition is moved up by 1.20 eV, which makes the least direct gap 7.34 eV, as in HSE06. The band gap in HSE06 is 7.31 eV, and without phonons nothing is absorbed between the two.", "The transition across r²SCAN's least direct gap, at Γ, is weak: its Kane energy 2|p|²/m is 0.26 eV, as a mean over polarisations. That is summed over the 2 transitions within about 0.03 eV of the lowest. The first transition at that point whose mean Kane energy is 1 eV or more lies 0.71 eV higher.", "Some polarisation reaches 1 per μm at 7.34 eV, and at 7.56 eV all of them do, a spread of 0.22 eV. The first polarisation lies nearly perpendicular to the bc plane and the last along b, 90° apart.", "Up to 14 eV, the mean ε₂, smoothed, has peaks of 2.3 at 8.3 eV and 3.9 at 11.9 eV.", "The remaining notes are on the crystal's structure and ground state.", "Learned potentials relaxed some other structures of this formula and put them higher, and DFT didn't calculate them, so one may still be lower."], "on_the_method": {"known_error": "We have no test with 4f electrons held in the core, and in our tests on 54 other crystals with direct gaps over 1.2 eV, it missed the refractive index measured below the gap by 3% on average."}}, "run_times": {"this_property": ["Our DFT code, HSE06 single point with band energies (34 atoms, 15 k-points, bands at 6 k-points): 4.5 min on 16 vCPUs (AMD EPYC).", "Our DFT code, r²SCAN single point with independent-particle optics, 2 runs (34 atoms, 36 k-points): 17 s (1 k-point for the optics, 90 empty bands) and 5.6 min (129 empty bands) on 16 vCPUs (AMD EPYC).", "Together these used 2.8 vCPU-hours."]}}